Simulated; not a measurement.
{"step": "CH2CC* → CHCC* + H*", "face": "Ru(10-11)", "about": "Part of a network of reactions for the thermal atomic layer deposition of Ru on itself. The slab was cut from the crystal at rev-vdW-DF2's lattice (a = 2.711, c = 4.276 Å), and is 6.5 Å thick, with its lowest 50% of atoms held. In rev-vdW-DF2 its surface energy is 10% above that of the lowest face that was tried, (0001). In rev-vdW-DF2's tests of this slab with Cl, CO and an adatom, a finer k-mesh than the energies' moved an energy of adsorption by up to 0.02 eV (1.0%), a wider cell (where the site was the same) by 0.008 eV (0.4%), and more held layers by 0.09 eV (4.8%), where the percentages are of those energies' mean size.", "method": "Plane-wave PAW DFT in our DFT code. rev-vdW-DF2 made the structures and vibrations, from starts that learned potentials proposed, and r²SCAN+rVV10, optB88-vdW and RPBE are single points on those structures. optB88-vdW is close kin to rev-vdW-DF2, so their agreement shows little, and RPBE has no dispersion, so it binds large fragments too weakly. A star marks what is adsorbed. Each fragment is alone in its cell on a clean face, where a film that grows is crowded and rough. Energies are electronic, with no zero-point energy unless they say so. The slab is Ru56, with its lowest 28 atoms held, in a cell of 0.93 nm² by 22.5 Å, with a dipole correction. Its k-mesh is 2×2 shifted for structures and 3×3 for energies, which are extrapolated from a Gaussian smearing of 0.2 eV. Each energy had a search for lower electronic states. rev-vdW-DF2's also tested for a magnet, and the other methods have spin only where it found one. Wavenumbers are with the slab held still, so by the reduced mass the stretch of a bond to one of its atoms is too low, by up to about half where that atom is much the lighter. Reactants and products are each at their lowest found, and apart, from runs that aren't among those timed here. Atoms count as bonded within 1.22 times the sum of their covalent radii plus 0.1 Å, and hollows of different stacking aren't told apart.", "search": "The learned potential PET-MAD began 18 scans and 40 guesses with the bonds half made, and refined the lowest, which it also tried at 24 other places. Another learned potential climbed from 32 copies of the lowest tops. DFT tried 2 of the lowest paths, and a lower one may exist. Moves between sites and conformers are taken to be faster than the step. One calculator jumped between all these structures, which is the likely cause of any warning on its trajectory's energy.", "known_errors": ["Against 15 barriers of small molecules on Ru, Rh, Ir and NiAl, derived from measurements (three are those of functionals that match molecular beams, one of them RPBE), the mean absolute error was 0.41 eV (46% of the mean size) in rev-vdW-DF2, 0.50 (55%) in r²SCAN+rVV10, 0.35 (39%) in optB88-vdW and 0.16 (18%) in RPBE. On average rev-vdW-DF2 put the 7 from the gas 0.56 eV (77%) too low, the 5 splittings on the surface 0.29 eV (31%) too low and the 3 recombinations 0.28 eV (22%) too high. In rev-vdW-DF2, 29 differences between them of over 0.2 eV (0.87 on average) were 58% off, and 86% had the right sign. So rev-vdW-DF2 missed our pass mark (0.2 eV and 25%, with differences under 50% off and 85% right in sign). RPBE met it. Trends between faces are barely tested. No measured case had a halogen, a precursor or a large ligand, or was on Mo or a silicide.", "A random 162 steps were searched again on PET-MAD alone, about three times as hard and from another seed. In rev-vdW-DF2 its top was over 0.1 eV lower (about 14% of a typical barrier) in 24, and that much higher in 11. Only 10 of the lower ones were converged saddles that lead to the products, and those were at most 0.5 eV lower.", "As a test of the program alone, VASP made r²SCAN+rVV10 single points on the same structures for 1099 steps of smaller fragments without spin. Its barriers differed from our DFT code's by a mean 0.004 eV (0.6% of their mean size), and by at most 0.03."], "outcome": "The top is a saddle that was converged on DFT's forces, with a negative curvature along its mode. DFT relaxations from its two sides gave the structures before and after it. Those could stop at 0.05 eV/Å, so either may be a shelf and no true minimum.", "top_above_the_reactants_eV": {"rev-vdW-DF2": 0.49, "r²SCAN+rVV10": 0.49, "optB88-vdW": 0.59, "RPBE": 0.61, "range": "0.12 eV, 22% of their mean size (0.10 eV without RPBE)"}, "reaction_energy_eV": {"rev-vdW-DF2": -0.24, "r²SCAN+rVV10": -0.31, "optB88-vdW": -0.12, "RPBE": -0.1, "range": "0.21 eV, 109% of their mean size (0.19 eV without RPBE)", "signs": "agree"}, "rates": {"about": "By transition-state theory, at kT/h over the highest in free energy of the top and the two sides, with no tunnelling, diffusion or count of equivalent paths. Where two fragments meet, a constant is per site, and is to be multiplied by both coverages. The adsorbate's atoms vibrate harmonically on a rigid slab, with imaginary modes and those under 50 cm⁻¹ raised to that, which understates the entropy of what is loosely bound.", "°C": [200, 300, 400], "forward": {"rev-vdW-DF2_zero_point_change_to_the_top_eV": -0.17, "rev-vdW-DF2_prefactor_over_the_top_at_300_°C_per_s": "8.0e+12", "log10_rate_constant_per_s": {"rev-vdW-DF2": [9.4, 10.1, 10.6], "r²SCAN+rVV10": [9.4, 10.1, 10.6], "optB88-vdW": [8.3, 9.2, 9.8], "RPBE": [8.2, 9.1, 9.7], "range": [1.2, 1.0, 0.9], "range_without_RPBE": [1.1, 0.9, 0.8]}}, "backward": {"rev-vdW-DF2_zero_point_change_to_the_top_eV": 0.0, "rev-vdW-DF2_prefactor_over_the_top_at_300_°C_per_s": "8.2e+12", "log10_rate_constant_per_s": {"rev-vdW-DF2": [5.2, 6.6, 7.6], "r²SCAN+rVV10": [4.4, 6.0, 7.0], "optB88-vdW": [5.3, 6.6, 7.6], "RPBE": [5.4, 6.7, 7.7], "range": [1.0, 0.7, 0.7], "range_without_RPBE": [0.9, 0.6, 0.6]}}}, "in_rev-vdW-DF2": {"apart": {"CH2CC*": "C to 4 Ru; C to 2 Ru; C to 1 Ru", "CHCC*": "C to 4 Ru; C to 2 Ru (×2)", "H*": "H to 3 Ru"}, "along_the_path": {"before": {"eV_against_the_top_on_the_structures_mesh": -0.35, "parting_C3–H5_Å": 1.13, "bonded": "C to 4 Ru; C to 2 Ru (×2)"}, "top": {"eV_against_the_top_on_the_structures_mesh": 0.0, "parting_C3–H5_Å": 1.56, "bonded": "C to 4 Ru; C to 2 Ru (×2); H to 1 Ru"}, "after": {"eV_against_the_top_on_the_structures_mesh": -0.61, "parting_C3–H5_Å": 2.85, "bonded": "C to 4 Ru; C to 2 Ru (×2); H to 2 Ru"}}, "at_the_top": {"bonds_to_the_slab_Å": {"C1–Ru(s)": [2.04, 2.07, 2.33, 2.37], "C2–Ru(s)": [2.09, 2.19], "C3–Ru(s)": [2.08, 2.25], "H5–Ru(s)": [1.69]}, "own_bonds_Å": {"C1–C2": 1.38, "C2–C3": 1.41, "C3–H4": 1.09}, "bader_charge_e": -0.88, "bader_charges_e": {"C1": -0.42, "C2": -0.31, "C3": -0.21, "H4": 0.09, "H5": -0.04}, "work_function_eV": {"clean": 5.2, "with_it": 4.91}, "d_band_centre_of_the_bonded_atoms_when_clean_eV": -1.38, "largest_move_of_a_slab_atom_Å": 0.15, "wavenumbers_cm-1": "882i 225 236 349 361 418 483 528 598 808 950 1074 1450 1746 3038", "structure_Å": "C1 0.00 0.00 0.96; C2 1.30 0.07 1.39; C3 2.49 -0.65 1.65; H4 2.64 -1.29 2.53; H5 3.69 0.34 1.77; Ru(s) 1.47 1.34 -0.26; Ru(s) 1.50 -1.39 -0.23; Ru(s) -1.22 1.36 0.05; Ru(s) -1.20 -1.42 0.06; Ru(s) 3.76 -0.05 0.12"}}, "run_times": ["a search for a fragment's poses with the learned potential PET-MAD (61 atoms): 368 s on 16 vCPUs (Intel Xeon).", "a search for a step's saddles with the learned potential PET-MAD (61 atoms): 401 s on 16 vCPUs (Intel Xeon).", "rev-vdW-DF2 search for a saddle and its ends in our DFT code, with the learned potential PET-MAD choosing the steps (61 atoms): 636 s on 16 vCPUs (Intel Xeon).", "rev-vdW-DF2 relaxation of a slab in our DFT code (56 atoms): 27 s on 16 vCPUs (AMD EPYC).", "rev-vdW-DF2 single point on a slab in our DFT code, with a search for lower electronic states, 3 runs (56 to 61 atoms): 19 to 218 s each on 16 vCPUs (AMD EPYC).", "r²SCAN+rVV10 single point on a slab in our DFT code, with a search for lower electronic states, 2 runs (56 to 61 atoms): 134 to 517 s each on 16 vCPUs (AMD EPYC, Intel Xeon).", "optB88-vdW single point on a slab in our DFT code, with a search for lower electronic states, 2 runs (56 to 61 atoms): 45 to 51 s each on 16 vCPUs (AMD EPYC, Intel Xeon).", "RPBE single point on a slab in our DFT code, with a search for lower electronic states, 2 runs (56 to 61 atoms): 65 to 139 s each on 16 vCPUs (Intel Xeon).", "searches for saddles and their ends with a learned potential, and not DFT (61 atoms): 8 s on one shared H100.", "rev-vdW-DF2 force constants of an adsorbate by finite differences in our DFT code (61 atoms): 321 s on 16 vCPUs (AMD EPYC)."]}